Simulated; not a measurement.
{"formula": "Sr2SnAsP", "space_group": "P2_1/m", "property": "electric field gradients and quadrupole couplings", "method": {"name": "r²SCAN+rVV10", "program": "dft", "known_error": "In our tests on 74 crystals, 83 quadrupole couplings of various elements lay typically 10% from the measured ones, and within 25% four times in five, though small ones can be far off."}, "notes": ["The gradients are for atoms at rest. Vzz is the tensor's principal value of largest size. A coupling is the size of eQVzz/h, for the isotope's tabulated quadrupole moment Q (Stone, IAEA, INDC(NDS)-0833, 2021). A site's number counts its element's sites in the structure's order.", "Spin–orbit coupling is left out, which can move the gradients at and beside Sn. In our tests it moved some heavy elements' by next to nothing, and Bi's in Bi₂Se₃ by over half."], "caution": "The crystal's structure or ground state is in some doubt; see the notes after the results.", "structure": {"cell": {"a": 6.763, "b": 4.283, "c": 10.916, "beta": 106.29}, "sites": [["Sr", "2e", 0.1838, 0.25, 0.3844], ["Sr", "2e", 0.7771, 0.25, 0.0197], ["Sn", "2e", 0.334, 0.25, 0.7642], ["As", "2e", 0.6866, 0.25, 0.391], ["P", "2e", 0.977, 0.25, 0.8144]], "relaxed_in": "r²SCAN+rVV10", "starting_structure": "a calculated one from the Alexandria database"}, "values": {"sites": {"Sr1": {"Vzz_1e21_V_per_m2": 3.03, "asymmetry": 0.17, "isotope": "87Sr", "quadrupole_coupling_size_MHz": 22.4, "highest_NQR_line_MHz": 3.72}, "Sr2": {"Vzz_1e21_V_per_m2": -4.29, "asymmetry": 0.09, "isotope": "87Sr", "quadrupole_coupling_size_MHz": 31.6, "highest_NQR_line_MHz": 5.26}, "Sn": {"Vzz_1e21_V_per_m2": -13.7, "asymmetry": 0.11}, "As": {"Vzz_1e21_V_per_m2": -20.7, "asymmetry": 0.53, "Vzz_axis": "at 90° to its shortest bond (to Sn)", "isotope": "75As", "quadrupole_coupling_size_MHz": 155, "highest_NQR_line_MHz": 81.3}, "P": {"Vzz_1e21_V_per_m2": 6.97, "asymmetry": 0.17}}}, "ground_state": {"method": "r²SCAN+rVV10", "program": "dft", "energy_above_hull_meV_per_atom": 85, "magnetic_order": "none"}, "notes_on_the_results": {"notes": ["By Löwdin's projections, As's p orbital along the axis of Vzz holds 1.53 electrons, and the two across it 1.15 each on average. These counts move charge from anions to cations, so they compare only between sites with like neighbours, and to about 0.03 electron. In our tests such counts followed large changes of a gradient, but not always those of about 10%.", "The remaining notes are on the crystal's structure and ground state.", "At its size, the gap in r²SCAN+rVV10 is typically 20 to 40% too narrow, by our tests, and can be under half the real one."]}, "run_times": {"this_property": ["r²SCAN+rVV10 single point with electric field gradients (10 atoms, 140 k-points): 10 s on 16 vCPUs (AMD EPYC).", "r²SCAN+rVV10 single point (10 atoms, 140 k-points): 9 s on 16 vCPUs (AMD EPYC).", "Together these used 5.1 vCPU-minutes."]}}